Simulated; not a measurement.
{"formula": "C10H20N4O6", "space_group": "P2_1/c", "property": "orbital make-up of the electronic states", "method": {"name": "r²SCAN+rVV10, with Löwdin's projections of the states", "program": "our DFT code", "known_error": "In our tests on 61 crystals, our DFT code and VASP agreed within 0.05 eV on a centre and 1 point on a share nine times in ten, but another choice of orbitals often changes a share by 10 to 60% of itself, and typically moves a centre by 0.1 eV, or by 0.3 for an early metal's d and 0.7 for a metal's p."}, "notes": ["Our DFT code projects the states on free atoms' orbitals, made orthogonal by Löwdin's method, and our own script averages over energy, so counts and shares are approximate.", "A shell's centre is the mean energy of the middle 80% of its filled states, over all its element's atoms, and its marks are the means around their 10% and 90% points. Its count includes its share of the bonds, so a formally empty shell has one too.", "What a shell has below the lowest energy that is counted, as in the 2s bands of N, O and F, is left out, so its count can be short.", "Energies are from the valence-band top, and states are counted down to −12 eV. A shell may have gaps between its marks, so its centre is a mean and needn't be a level. Weight in a distant band can pull a mark far out, and the centre too.", "The shares of the highest filled and the lowest empty state are means over any states that are degenerate with them. Those within 0.3 eV can differ, since a flatter band nearby can outweigh that state.", "The rest of the states lies in shells that aren't named, such as most elements' outer s, or in no orbital, as between the atoms.", "The remaining notes are on the crystal's structure and ground state.", "In a crystal of molecules, the gap in r²SCAN+rVV10 was typically 35 to 45% narrower than by G₀W₀ in our tests."], "caution": "The crystal's structure or ground state is in some doubt; see the notes after the results.", "structure": {"cell": {"a": 5.861, "b": 19.598, "c": 7.344, "beta": 129.79}, "sites": [["C", "4e", 0.0325, 0.0211, 0.0848], ["C", "4e", -0.0747, 0.643, 0.7277], ["C", "4e", 0.2696, 0.2295, 1.0767], ["C", "4e", 0.3334, 0.05, 0.2609], ["C", "4e", 0.6133, 0.165, 1.0551], ["H", "4e", -0.0521, 0.7241, 0.4721], ["H", "4e", 0.0643, 0.5661, 0.9591], ["H", "4e", 0.135, 0.536, 0.4027], ["H", "4e", 0.29, 0.2194, 0.5281], ["H", "4e", 0.4404, 0.2232, 0.2679], ["H", "4e", 0.3176, 0.069, 0.7565], ["H", "4e", 0.2642, 0.7128, 0.3684], ["H", "4e", 0.553, 0.1212, 0.5061], ["H", "4e", 0.2771, 0.6262, 0.3057], ["H", "4e", 0.6208, 0.1502, 0.9158], ["O", "4e", 0.3404, 0.1001, 0.3815], ["O", "4e", 0.1857, 0.6606, 0.816], ["O", "4e", 0.4489, 0.5282, 0.2117], ["N", "4e", 0.1194, 0.0913, 0.6783], ["N", "4e", 0.3104, 0.1771, 0.9601]], "relaxed_in": "r²SCAN+rVV10", "starting_structure": "a measured one from the Crystallography Open Database"}, "values": {"filled_shells": {"C 2p": {"electrons_per_atom": 2.5, "centre_eV": -5.38, "lower_mark_eV": -8.3, "upper_mark_eV": -2.8}, "H 1s": {"electrons_per_atom": 0.6, "centre_eV": -5.68, "lower_mark_eV": -8.9, "upper_mark_eV": -2.9}, "O 2p": {"electrons_per_atom": 4.6, "centre_eV": -3.72, "lower_mark_eV": -7.9, "upper_mark_eV": -1.3}, "N 2p": {"electrons_per_atom": 3.6, "centre_eV": -4.69, "lower_mark_eV": -8.9, "upper_mark_eV": -0.3}}, "shares_within_0.3_eV_of_the_valence_band_top_percent": {"N 2p": 69, "H 1s": 14, "O 2p": 8, "C 2p": 7, "the rest": 2}, "shares_within_0.3_eV_of_the_conduction_band_bottom_percent": {"C 2p": 68, "O 2p": 27, "N 2p": 1, "H 1s": 1, "the rest": 3}, "shares_of_the_highest_filled_state_percent": {"N 2p": 68, "H 1s": 13, "O 2p": 10, "C 2p": 7, "the rest": 2}, "shares_of_the_lowest_empty_state_percent": {"C 2p": 69, "O 2p": 25, "N 2p": 2, "the rest": 4}}, "ground_state": {"method": "r²SCAN+rVV10", "program": "our DFT code", "energy_above_hull_meV_per_atom": 135, "magnetic_order": "none"}, "notes_on_the_results": {"notes": ["The remaining notes are on the crystal's structure and ground state.", "The crystal's relaxation moved far from the starting structure.", "Its volume ends 8% smaller and its cell's c ends 9% shorter than in the measured structure from which it began. The calculation leaves out thermal and zero-point expansion."]}, "run_times": {"this_property": ["Our DFT code, r²SCAN+rVV10 single point with density of states (80 atoms, 75 k-points, 300-point k-mesh for the density of states): 4.0 min on 16 vCPUs (Intel Xeon)."]}}